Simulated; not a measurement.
{"formula": "CsAsP2O8", "space_group": "R-3", "property": "effective masses", "method": {"name": "r²SCAN without spin–orbit coupling or phonons, as the bare bands' conductivity masses, averaged over each edge's carriers at 300 K", "program": "The DFT code and BoltzTraP2 26.3.1", "known_error": "We have no test on bands as narrow as its holes', whose masses depend strongly on the functional, and whose real carriers often hop as small polarons, while in our tests the electrons' masses of 12 semiconductors were 8% off HSE06's."}, "notes": ["A carrier's mass is the harmonic mean over directions.", "The distance to the next band is the least at one k-point, among the states within 0.1 eV of the edge.", "A density-of-states mass gives the effective density of states at 300 K, and can lie under the conductivity mass where a band isn't parabolic.", "Coordinates of k are in the reciprocal axes of the conventional cell.", "The remaining notes are on the crystal's structure and ground state.", "The gap in r²SCAN is typically 20 to 30% too narrow, by our tests."], "values": {"electron_mass_mₑ": 1.6, "electron_masses_by_direction_mₑ": {"in the ab plane": 1.4, "along c": 2.2}, "electron_density_of_states_mass_mₑ": 1.4, "effective_density_of_conduction_states_at_300_K_per_cm3": 4.1e+19, "conduction_bottom_at": "Γ", "distance_to_the_next_conduction_band_eV": 2.95, "hole_mass_mₑ": 3.6, "hole_masses_by_direction_mₑ": {"in the ab plane": 4.1, "along c": 2.9}, "hole_density_of_states_mass_mₑ": 6.2, "effective_density_of_valence_states_at_300_K_per_cm3": 3.9e+20, "valence_top_at": "zone-boundary point k = (0, 0, 1.5)", "distance_to_the_next_valence_band_eV": 0.0}, "structure": {"cell": {"a": 4.66, "c": 27.909}, "sites": [["Cs", "3a", 0, 0, 0], ["As", "3b", 0, 0, 0.5], ["P", "6c", 0, 0, 0.2251], ["O", "6c", 0, 0, 0.2781], ["O", "18f", 0.0011, 0.3768, 0.8717]], "relaxed_in": "r²SCAN", "starting_structure": "a calculated one from the Alexandria database"}, "ground_state": {"method": "r²SCAN", "program": "dft", "energy_above_hull_meV_per_atom": 0, "magnetic_order": "none"}, "notes_on_the_results": {"notes": ["Two bands meet at the valence top, to within 5 meV."]}, "run_times": {"this_property": ["r²SCAN single point with band energies, 2 runs (12 atoms, 50 k-points): 17 s (bands at 94 k-points) and 21 s (bands at 68 k-points) on 4 vCPUs (Intel Xeon).", "r²SCAN single point with band energies, 3 runs (12 atoms, 50 k-points): from 10 s (bands at 291 k-points) to 17 s (bands at 320 k-points) on 16 vCPUs (Intel Xeon), summing to 43 s.", "BoltzTraP2, band interpolation and Boltzmann transport (12 atoms, 5 bands, 421 irreducible k-points): 7 s on 4 vCPUs (AMD EPYC).", "Together these used 14 vCPU-minutes."]}}